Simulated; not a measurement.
{"material": "amorphous SiO₂/largely crystalline HfO₂ with an oxide layer of 75% Dy and 25% Al", "family": "dipole layers between amorphous silica and largely crystalline hafnia", "design": {"dopant": "Dy", "codopant": "Al", "share": 25}, "added_cations_1e14_per_cm2": {"Al": 1.81, "Dy": 5.44}, "method": "Learned potentials made this structure. NEP89 quenched the two films, and PET-MAD relaxed them, and then, with every mass set to 25 u, melted the middle of the stack at 5000 K, held it at 3200 K for 4.5 ps, cooled it to 1400 K in 9 ps and then to 100 K, and relaxed it. r²SCAN in our DFT code at 500 eV (PAW, Γ point, dipole correction) then relaxed it for up to 12 steps, towards 0.12 eV/Å. Atoms tagged 0 stayed where the potentials put them, and those tagged 2 moved as one body. The undoped stacks' and crystalline oxides' values were calculated beforehand in our DFT code, with the same PAW files. A threshold shift is the vacuum step of a blank, which is the same stack with a layer of HfO₂, less this stack's. The learned potential is poor for open 4f shells, so it melted Y in place of Dy, and only the DFT relaxation tells the two apart. There Dy is trivalent, with its 4f electrons held in the core, so their levels are left out of the gap.", "check_against_measurements": "This method missed its check: for six elements, differences between mean shifts were 0.32 V off, where 0.25 was allowed and predicting no change gives 0.44. That supports a large change's direction, and not its size. The other quantities are unchecked. Measured with Al alone, in other stacks: +40 mV for each 10¹⁴/cm² (Suarez-Segovia et al., IEEE Electron Device Letters), and +0.12 V for 0.56 nm of its oxide (Zheng et al., IEEE Transactions on Electron Devices, 2022). Measured with Dy alone, in other stacks: about −0.25 V from a 1 nm cap, of which an unknown share reached the interface (Van Elshocht et al., Journal of Vacuum Science and Technology B 27, 209, 2009).", "limits": "There is no silicon channel, gate metal or fixed charge, and the layer was put at the interface by hand. The potentials have no explicit long-range electrostatics. PET-MAD's energies favour large dipoles more than r²SCAN's do, so it probably exaggerates differences between layers. The slab's free faces can set its gap. The melt's height is fixed by an assumed volume for each oxide, which the added thickness mostly repeats.", "note": "This is one small glass. Its step scatters from glass to glass by 0.6 to 1.2 V, depending on the layer, so only the mean of many is a prediction. A state's shares are as our DFT code divides it among the atoms, and another division would give other shares.", "caution": "Some of these results are doubtful; see the notes after them.", "zero_of_the_shifts": "The blank only adds HfO₂ to HfO₂, which should shift nothing, yet its vacuum step lies 0.26 ± 0.05 V from that of the stack with no layer, for an unknown cause. So the zero of these shifts is unsure by about that much, and those from the blank were mostly more negative than the measured ones.", "threshold_shift_of_all_cells_V": {"mean": -0.287, "standard_error": 0.082, "cells": 128, "mean_from_the_stack_with_no_layer": -0.023}, "r2SCAN": {"vacuum_step_hafnia_less_silica_eV": -1.48, "slab_gap_eV": 4.281, "highest_filled_state_shares": {"O": 0.96, "Si": 0.02, "Hf": 0.0, "Dy": 0.02, "Al": 0.0}, "lowest_empty_state_shares": {"O": 0.44, "Si": 0.0, "Hf": 0.52, "Dy": 0.03, "Al": 0.0}, "threshold_shift_V": -0.415, "largest_force_left_eV_per_angstrom": 0.102, "dopants": {"Al": {"effective_coordination_number": 3.94, "oxygen_bond_angstrom": 1.75, "share_of_its_oxygens_on_Si": 0.38, "share_of_its_oxygens_on_Hf": 0.62}, "Dy": {"effective_coordination_number": 4.97, "oxygen_bond_angstrom": 2.234, "share_of_its_oxygens_on_Si": 0.42, "share_of_its_oxygens_on_Hf": 0.58}}, "Si_O_Si_bridges": 43, "oxygens_on_one_Si": 10, "O_O_bonds": 0}, "structure_from_the_learned_potentials": {"cell_angstrom": [10.5, 10.5, 29.0], "elements": "O O O O Si Si O Si Si Si Si O O Si O O O O Si O O O Si O O O Si Si O Si Si Si Si O O O O Si O O O Si O Si O O O O Si O O O O O O Si Si O Si O O O O O Si O O O O Si O O Hf O O O O O O O O O O O O O O Hf O Hf O Hf O O Hf O O O O O Hf Hf O Hf O O O O O Hf O Hf Hf Hf O Hf O Hf O Hf O O O O O O Hf Hf Hf O Hf O O O Hf Hf Hf O O O O Hf Hf O O O Dy Al Dy O O Al Dy O O O O Dy O Dy O Dy O O", "tags": "11100110101111110100100100100100010101110111101110000011010011101010010111211112112221122211221212112121222222211222121212121112221211212112111211111111111111111111", "positions_angstrom": [[10.304, 4.363, 9.379], [2.076, 8.36, 14.364], [2.479, 2.493, 12.214], [1.158, 9.436, 7.377], [10.282, 9.322, 8.183], [7.828, 6.709, 11.861], [4.628, 2.162, 15.953], [3.871, 9.848, 6.691], [1.565, 3.767, 12.717], [7.702, 5.45, 6.643], [3.834, 0.216, 9.591], [4.624, 6.923, 11.212], [1.445, 4.716, 11.417], [0.763, 7.758, 13.629], [4.372, 8.802, 13.058], [0.166, 3.2, 13.349], [6.388, 6.367, 6.444], [0.818, 8.234, 12.082], [8.786, 3.986, 9.036], [4.925, 8.612, 6.521], [0.643, 6.744, 9.97], [4.45, 1.598, 9.013], [5.206, 7.167, 7.204], [7.018, 10.266, 12.39], [5.641, 7.363, 8.769], [8.546, 9.056, 5.603], [5.091, 7.395, 12.703], [4.771, 2.083, 7.5], [7.656, 3.997, 5.908], [1.074, 5.195, 9.897], [1.164, 9.407, 5.765], [3.706, 4.853, 8.1], [9.131, 0.048, 6.006], [4.812, 4.978, 9.327], [3.899, 6.18, 7.164], [8.028, 3.668, 10.391], [9.299, 10.493, 7.636], [7.232, 2.932, 11.568], [4.875, 1.199, 12.929], [4.792, 6.323, 13.83], [9.624, 7.906, 7.723], [10.446, 7.971, 10.748], [0.768, 6.194, 13.96], [9.867, 1.807, 12.958], [4.914, 10.154, 10.652], [0.422, 7.996, 5.357], [2.458, 0.498, 10.425], [6.956, 6.065, 10.659], [5.508, 6.307, 9.99], [3.931, 3.467, 7.268], [6.352, 2.299, 7.367], [4.395, 0.877, 6.456], [0.125, 0.099, 5.3], [2.744, 9.601, 5.506], [9.903, 8.318, 14.323], [1.94, 0.973, 11.866], [9.46, 7.758, 6.087], [8.912, 7.737, 11.209], [7.792, 2.586, 6.714], [8.871, 6.288, 5.867], [6.329, 3.772, 12.62], [6.417, 1.754, 10.874], [8.528, 5.706, 12.859], [8.246, 1.367, 5.724], [5.774, 0.531, 11.767], [8.867, 2.793, 7.925], [0.303, 1.098, 11.833], [2.251, 5.004, 8.798], [7.91, 5.144, 8.248], [3.199, 9.459, 13.957], [3.472, 9.816, 8.279], [10.483, 9.271, 9.779], [1.889, 2.351, 18.053], [2.464, 4.245, 13.988], [1.487, 9.45, 23.698], [5.46, 4.783, 17.713], [3.017, 5.946, 16.195], [0.53, 5.553, 16.534], [8.404, 5.978, 20.084], [6.73, 5.952, 23.7], [3.209, 9.55, 20.035], [5.688, 5.977, 19.865], [1.802, 7.7, 21.881], [9.545, 9.455, 23.648], [9.541, 5.959, 23.655], [0.598, 7.916, 17.855], [5.525, 2.546, 18.967], [5.582, 0.702, 23.269], [4.332, 4.209, 21.688], [8.174, 5.956, 22.178], [5.738, 9.491, 19.643], [4.602, 7.737, 19.547], [4.332, 0.702, 21.682], [7.057, 4.204, 21.885], [7.126, 5.976, 18.404], [7.056, 0.704, 21.884], [5.875, 7.621, 17.807], [4.288, 5.962, 23.646], [0.327, 2.646, 19.247], [0.482, 9.399, 19.958], [5.586, 4.204, 23.272], [4.653, 0.753, 19.531], [7.056, 7.704, 21.887], [4.36, 4.265, 19.512], [1.805, 0.702, 21.88], [9.584, 0.704, 21.694], [9.544, 2.454, 23.649], [6.731, 9.454, 23.7], [1.802, 4.206, 21.875], [2.92, 9.452, 22.164], [4.289, 9.455, 23.637], [9.687, 0.681, 19.584], [1.847, 9.44, 18.509], [0.339, 0.702, 23.275], [9.583, 4.206, 21.695], [5.581, 7.703, 23.273], [3.813, 9.926, 15.356], [0.34, 4.203, 23.276], [8.468, 7.607, 18.15], [0.337, 7.701, 23.279], [0.32, 5.786, 19.341], [1.486, 5.949, 23.699], [8.442, 9.448, 19.954], [1.486, 2.456, 23.692], [7.622, 6.014, 16.075], [3.218, 2.364, 20.02], [6.255, 3.003, 16.969], [2.922, 5.954, 22.167], [8.172, 9.454, 22.176], [4.289, 2.454, 23.636], [9.461, 4.118, 19.599], [6.73, 2.453, 23.696], [5.79, 0.36, 17.512], [0.63, 0.495, 17.95], [8.174, 2.453, 22.175], [9.854, 7.652, 19.621], [2.921, 2.455, 22.162], [8.05, 4.174, 18.181], [8.501, 2.362, 20.148], [9.584, 7.701, 21.694], [9.599, 0.774, 14.179], [1.933, 6.114, 18.015], [7.235, 9.453, 18.034], [4.331, 7.702, 21.684], [2.368, 0.067, 13.117], [8.491, 0.605, 17.982], [4.515, 3.079, 13.834], [1.705, 5.364, 15.194], [5.154, 6.261, 15.935], [3.141, 7.849, 18.107], [2.76, 4.178, 18.203], [4.386, 0.54, 16.49], [7.771, 4.373, 14.357], [3.139, 6.024, 19.94], [5.815, 4.201, 15.268], [7.837, 9.189, 16.072], [7.923, 2.668, 15.868], [9.691, 1.452, 16.288], [1.01, 2.621, 16.37], [9.468, 7.173, 16.2], [6.755, 7.645, 12.736], [8.089, 9.485, 13.953], [3.232, 0.626, 17.908], [8.418, 2.403, 12.588]]}, "structure_after_r2SCAN": {"cell_angstrom": [10.5, 10.5, 29.0], "elements": "O O O O Si Si O Si Si Si Si O O Si O O O O Si O O O Si O O O Si Si O Si Si Si Si O O O O Si O O O Si O Si O O O O Si O O O O O O Si Si O Si O O O O O Si O O O O Si O O Hf O O O O O O O O O O O O O O Hf O Hf O Hf O O Hf O O O O O Hf Hf O Hf O O O O O Hf O Hf Hf Hf O Hf O Hf O Hf O O O O O O Hf Hf Hf O Hf O O O Hf Hf Hf O O O O Hf Hf O O O Dy Al Dy O O Al Dy O O O O Dy O Dy O Dy O O", "tags": "11100110101111110100100100100100010101110111101110000011010011101010010111211112112221122211221212112121222222211222121212121112221211212112111211111111111111111111", "positions_angstrom": [[10.306, 4.339, 9.373], [2.106, 8.293, 14.348], [2.498, 2.406, 12.144], [1.158, 9.436, 7.377], [10.282, 9.322, 8.183], [7.858, 6.647, 11.852], [4.658, 2.076, 15.903], [3.871, 9.848, 6.691], [1.599, 3.677, 12.657], [7.702, 5.45, 6.643], [3.856, 0.199, 9.578], [4.651, 6.84, 11.194], [1.467, 4.647, 11.381], [0.822, 7.682, 13.576], [4.393, 8.694, 13.023], [0.201, 3.102, 13.298], [6.388, 6.367, 6.444], [0.88, 8.206, 12.048], [8.786, 3.986, 9.036], [4.925, 8.612, 6.521], [0.627, 6.71, 9.966], [4.45, 1.598, 9.013], [5.206, 7.167, 7.204], [7.046, 10.16, 12.326], [5.641, 7.363, 8.769], [8.546, 9.056, 5.603], [5.109, 7.285, 12.686], [4.771, 2.083, 7.5], [7.656, 3.997, 5.908], [1.074, 5.169, 9.888], [1.164, 9.407, 5.765], [3.706, 4.853, 8.1], [9.131, 0.048, 6.006], [4.842, 4.956, 9.298], [3.899, 6.18, 7.164], [8.035, 3.65, 10.384], [9.299, 10.493, 7.636], [7.263, 2.859, 11.536], [4.93, 1.14, 12.89], [4.802, 6.188, 13.786], [9.624, 7.906, 7.723], [10.462, 7.948, 10.744], [0.859, 6.109, 13.854], [9.899, 1.716, 12.902], [4.933, 10.113, 10.622], [0.422, 7.996, 5.357], [2.466, 0.423, 10.389], [7.001, 6.051, 10.618], [5.542, 6.277, 9.963], [3.931, 3.467, 7.268], [6.352, 2.299, 7.367], [4.395, 0.877, 6.456], [0.125, 0.099, 5.3], [2.744, 9.601, 5.506], [9.954, 8.208, 14.273], [1.958, 0.886, 11.826], [9.46, 7.758, 6.087], [8.942, 7.723, 11.269], [7.792, 2.586, 6.714], [8.871, 6.288, 5.867], [6.372, 3.694, 12.597], [6.471, 1.677, 10.833], [8.564, 5.624, 12.824], [8.246, 1.367, 5.724], [5.818, 0.46, 11.729], [8.867, 2.793, 7.925], [0.322, 1.004, 11.778], [2.251, 5.004, 8.798], [7.91, 5.144, 8.248], [3.233, 9.377, 13.911], [3.472, 9.816, 8.279], [10.473, 9.246, 9.779], [1.958, 2.204, 17.942], [2.508, 4.136, 13.922], [1.566, 9.297, 23.599], [5.505, 4.636, 17.644], [3.074, 5.79, 16.122], [0.576, 5.43, 16.423], [8.47, 5.832, 19.986], [6.808, 5.799, 23.602], [3.279, 9.401, 19.938], [5.754, 5.84, 19.788], [1.88, 7.547, 21.782], [9.623, 9.302, 23.549], [9.62, 5.806, 23.557], [0.648, 7.776, 17.767], [5.596, 2.403, 18.902], [5.66, 0.549, 23.17], [4.41, 4.056, 21.589], [8.252, 5.803, 22.08], [5.801, 9.354, 19.532], [4.663, 7.592, 19.45], [4.41, 0.55, 21.584], [7.136, 4.051, 21.786], [7.186, 5.833, 18.322], [7.135, 0.551, 21.786], [5.932, 7.472, 17.719], [4.366, 5.809, 23.547], [0.375, 2.509, 19.108], [0.558, 9.249, 19.875], [5.664, 4.051, 23.174], [4.716, 0.613, 19.446], [7.134, 7.551, 21.788], [4.418, 4.121, 19.419], [1.883, 0.549, 21.782], [9.662, 0.551, 21.596], [9.622, 2.301, 23.551], [6.809, 9.301, 23.602], [1.881, 4.053, 21.776], [2.998, 9.299, 22.066], [4.367, 9.302, 23.539], [9.761, 0.541, 19.487], [1.908, 9.292, 18.42], [0.418, 0.549, 23.177], [9.662, 4.053, 21.597], [5.66, 7.55, 23.174], [3.868, 9.838, 15.296], [0.418, 4.05, 23.178], [8.519, 7.469, 18.06], [0.416, 7.548, 23.18], [0.37, 5.633, 19.229], [1.564, 5.796, 23.6], [8.513, 9.299, 19.854], [1.565, 2.303, 23.593], [7.686, 5.867, 16.011], [3.28, 2.213, 19.925], [6.328, 2.858, 16.907], [3.001, 5.801, 22.069], [8.25, 9.301, 22.078], [4.368, 2.302, 23.538], [9.52, 3.97, 19.503], [6.809, 2.3, 23.598], [5.878, 0.259, 17.403], [0.702, 0.352, 17.869], [8.252, 2.3, 22.076], [9.916, 7.511, 19.522], [2.999, 2.302, 22.064], [8.094, 4.023, 18.093], [8.577, 2.207, 20.048], [9.663, 7.548, 21.596], [9.631, 0.664, 14.106], [1.991, 5.967, 17.919], [7.3, 9.319, 17.945], [4.41, 7.549, 21.586], [2.4, -0.011, 13.08], [8.566, 0.457, 17.894], [4.559, 3.015, 13.796], [1.761, 5.266, 15.099], [5.21, 6.118, 15.884], [3.201, 7.696, 18.016], [2.812, 4.032, 18.123], [4.452, 0.443, 16.417], [7.837, 4.244, 14.314], [3.204, 5.881, 19.842], [5.897, 4.081, 15.224], [7.889, 9.056, 15.988], [7.99, 2.519, 15.802], [9.764, 1.311, 16.208], [1.082, 2.47, 16.263], [9.519, 7.04, 16.12], [6.768, 7.543, 12.745], [8.151, 9.378, 13.882], [3.304, 0.486, 17.822], [8.455, 2.314, 12.537]]}, "notes_on_the_results": {"known_limit": "Where our DFT code holds a lanthanide's 4f shell in the core, it uses pslibrary's PAW files with an added f projector. That projector was set by agreement with VASP, so a repeat in VASP isn't wholly independent. "}, "run_times": ["melt and quench of 2 cells with the learned potential PET-MAD, 64 runs (164 atoms): 2,226 to 5,604 s each on 4 vCPUs (AMD EPYC, Intel Xeon).", "r²SCAN relaxation in our DFT code, 128 runs (164 atoms): 126 to 999 s each on 16 vCPUs (AMD EPYC, Intel Xeon).", "HSE06 single point in our DFT code, 4 runs (164 atoms): 630 to 1,630 s each on 16 vCPUs (AMD EPYC, Intel Xeon)."]}